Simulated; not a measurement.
{"formula": "HfTi2Ni3PdAs4", "space_group": "Pm", "property": "relaxed structure and formation energy", "method": {"name": "r²SCAN", "program": "dft", "known_error": "On compounds other than oxides and halides in our tests, it missed measured formation enthalpies by 0.06 eV per atom and volumes by 1.6% on average. Its competing phases and elements may have used any of our builds. Put on one zero, their energies agreed within 0.13 meV per atom in nine of ten, but about one magnetic run in fifty ended in another state."}, "notes": ["A learned potential took the relaxation's first steps, and DFT finished it. No distortion of lower symmetry was looked for, except any that an order of spins or orbitals brings, so the crystal may be unstable against one.", "The values with spin–orbit coupling rest on a further run, with no atom moved. All the others leave it out.", "The hull is built from a list of measured and predicted phases of these elements, in the same method. Most of those were relaxed by a learned potential and then loosely by DFT, which in a few left the potential's cell as it was.", "In our tests the cohesive energies of 22 transition metals missed by 0.4 eV per atom on average, and a compound carries its elements' errors in proportion.", "The states at the Fermi level are averaged over about 0.1 eV.", "A label such as Ti1 counts that element's sites, in the structure's order.", "The formation energy is relative to hcp Hf, ω-Ti (lower in r²SCAN than its usual form), ferromagnetic fcc Ni, fcc Pd (ferromagnetic in r²SCAN, unlike the real metal; the moments lower that metal by about 10 meV per Pd atom) and black As (not its usual form).", "Our list of phases has no other structure of this formula, so none was compared."], "values": {"formation_energy_eV_per_atom": -0.77, "energy_above_hull_meV_per_atom": 15, "cohesive_energy_eV_per_atom": 4.89, "band_gap_eV": 0.0, "states_at_fermi_level_per_eV_per_atom": 0.17, "unenhanced_sommerfeld_coefficient_mJ_per_K2_per_mol_of_atoms": 0.41, "density_g_per_cm3": 8.37, "volume_Å3_per_atom": 15.45, "magnetic_order": "none", "formation_energy_with_spin_orbit_eV_per_atom": -0.77, "band_gap_with_spin_orbit_eV": 0.0, "states_at_fermi_level_with_spin_orbit_per_eV_per_atom": 0.17, "dimensions_of_bonding": 3, "is_polar": true, "nearest_neighbours_Å": {"Ni–As": 2.31, "Pd–As": 2.5, "Ti–As": 2.5, "Hf–As": 2.71}, "neighbours": {"Hf": "5 As (1 at 2.71, 2 at 2.72 and 2 at 2.81 Å), 4 Ni (1 at 2.81, 2 at 2.85 and 1 at 3.02 Å), 2 Pd at 2.84 Å and 2 Ti at 3.30 Å [1 more As at 3.79 Å]", "Ti1": "5 As (2 at 2.64 and 3 at 2.65 Å), 1 Pd at 2.82 Å, 5 Ni (2 at 2.89, 2 at 2.93 and 1 at 2.95 Å), 2 Ti at 3.21 and 3.28 Å and 2 Hf at 3.30 Å", "Ti2": "5 As (1 at 2.50, 2 at 2.57 and 2 at 2.64 Å), 5 Ni (2 at 2.82, 1 at 2.83 and 2 at 2.90 Å), 1 Pd at 3.11 Å and 2 Ti at 3.21 and 3.28 Å [1 more As at 3.47 Å]", "Ni1": "4 As (2 at 2.31, 1 at 2.35 and 1 at 2.41 Å), 2 Ni at 2.74 Å, 4 Ti (2 at 2.82 and 2 at 2.93 Å) and 1 Hf at 3.02 Å [NiAs₄ tetrahedron, angles 95 to 116°]", "Ni2": "4 As (1 at 2.36, 2 at 2.44 and 1 at 2.56 Å), 2 Pd at 2.68 Å, 1 Hf at 2.81 Å and 4 Ti (2 at 2.89 and 2 at 2.90 Å) [NiAs₄ tetrahedron, angles 94 to 118°]", "Ni3": "4 As (1 at 2.38, 1 at 2.39 and 2 at 2.40 Å), 2 Ni at 2.74 Å, 2 Ti at 2.83 and 2.95 Å and 2 Hf at 2.85 Å", "Pd": "4 As (2 at 2.50, 1 at 2.51 and 1 at 2.63 Å), 2 Ni at 2.68 Å, 2 Ti at 2.82 and 3.11 Å and 2 Hf at 2.84 Å [PdAs₄ tetrahedron, angles 97 to 116°]", "As1": "2 Ni at 2.35 and 2.56 Å, 2 Pd at 2.50 Å and 4 Ti (2 at 2.57 and 2 at 2.65 Å)", "As2": "4 Ni (1 at 2.36, 2 at 2.40 and 1 at 2.41 Å), 4 Ti at 2.64 Å and 1 Hf at 2.71 Å", "As3": "3 Ni (2 at 2.31 and 1 at 2.38 Å), 1 Pd at 2.51 Å, 1 Ti at 2.65 Å and 2 Hf at 2.72 Å", "As4": "3 Ni (1 at 2.39 and 2 at 2.44 Å), 1 Ti at 2.50 Å, 1 Pd at 2.63 Å and 2 Hf at 2.81 Å"}, "shortest_distances_of_other_pairs_Å": {"Hf–Hf": 3.74, "Pd–Pd": 3.74}, "lowest_mixture_of_other_formulas": [{"formula": "Ti3Ni4As4", "space_group": "Pm", "share_of_atoms": 0.667, "formation_energy_eV_per_atom": -0.76, "structure_is_from": "OQMD"}, {"formula": "Hf3Pd4As4", "space_group": "Pm", "share_of_atoms": 0.215, "formation_energy_eV_per_atom": -0.847, "structure_is_from": "OQMD"}, {"formula": "Hf3Ni3As4", "space_group": "I-43d", "share_of_atoms": 0.1, "formation_energy_eV_per_atom": -0.851, "structure_is_from": "Alexandria"}, {"formula": "HfPd5As", "space_group": "P4/mmm", "share_of_atoms": 0.017, "formation_energy_eV_per_atom": -0.684, "structure_is_from": "Alexandria"}, {"formula": "NiPd2As2", "space_group": "Ibam", "share_of_atoms": 0.002, "formation_energy_eV_per_atom": -0.381, "structure_is_by_analogy": true}], "energy_above_that_mixture_meV_per_atom": 15}, "structure": {"cell": {"a": 6.222, "b": 3.739, "c": 7.304, "beta": 90.93}, "sites": [["Hf", "1a", 0, 0, 0], ["Ti", "1b", 0.0705, 0.5, 0.3685], ["Ti", "1b", 0.5667, 0.5, 0.4953], ["Ni", "1a", 0.3992, 0, 0.2407], ["Ni", "1a", 0.8906, 0, 0.6249], ["Ni", "1b", 0.6876, 0.5, 0.1239], ["Pd", "1b", 0.1672, 0.5, 0.7464], ["As", "1a", 0.2903, 0, 0.5475], ["As", "1a", 0.7772, 0, 0.3154], ["As", "1b", 0.3087, 0.5, 0.0705], ["As", "1b", 0.7507, 0.5, 0.8025]], "relaxed_in": "r²SCAN", "before_relaxation": {"source": "a calculated one from the Open Quantum Materials Database", "space_group": "Pm", "cell": {"a": 6.223, "b": 3.762, "c": 7.363, "beta": 91.01}, "sites": [["Hf", "1a", 0, 0, 0], ["Ti", "1b", 0.0726, 0.5, 0.3692], ["Ti", "1b", 0.5698, 0.5, 0.4933], ["Ni", "1a", 0.3961, 0, 0.2422], ["Ni", "1a", 0.893, 0, 0.6235], ["Ni", "1b", 0.6891, 0.5, 0.1245], ["Pd", "1b", 0.17, 0.5, 0.7466], ["As", "1a", 0.2957, 0, 0.5503], ["As", "1a", 0.7793, 0, 0.315], ["As", "1b", 0.3083, 0.5, 0.0708], ["As", "1b", 0.7492, 0.5, 0.8023]]}}, "notes_on_the_results": {"notes": ["Through its 5 As, Hf shares edges with 2 Hf, 2 Ti, 4 Ni and 2 Pd, and corners with 4 Ti and 8 Ni. Through its 5 As, Ti1 shares edges with 2 Hf, 4 Ti, 5 Ni and 1 Pd, and corners with 4 Ti (Ti–As–Ti 141°), 5 Ni and 3 Pd. Through its 5 As, Ti2 shares edges with 4 Ti, 5 Ni and 1 Pd, and corners with 4 Hf, 4 Ti (Ti–As–Ti 141°), 5 Ni and 3 Pd. Through its 4 As, Ni1 shares edges with 1 Hf, 4 Ti and 2 Ni, and corners with 3 Hf, 2 Ti, 4 Ni (Ni–As–Ni 108 to 120°) and 4 Pd. Through its 4 As, Ni2 shares edges with 1 Hf, 4 Ti and 2 Pd, and corners with 3 Hf, 2 Ti and 8 Ni (Ni–As–Ni 100 to 129°). Through its 4 As, Ni3 shares edges with 2 Hf, 2 Ti and 2 Ni, and corners with 2 Hf, 6 Ti, 6 Ni (Ni–As–Ni 103 to 129°) and 2 Pd. Through its 4 As, Pd shares edges with 2 Hf, 2 Ti and 2 Ni, and corners with 6 Ti, 6 Ni and 2 Pd (Pd–As–Pd 97°).", "No lower state came from starting with parallel or opposed spins.", "It has no gap, as the valence and conduction bands overlap, by at least 0.32 eV.", "With spin–orbit coupling it has no gap, as the valence and conduction bands overlap by at least 0.30 eV. Without it there is none, as they overlap by at least 0.32 eV. The two overlaps come from different k-points, so a change in them needn't all be the coupling's."]}, "run_times": {"relaxation_and_ground_state": ["The learned potential PET-OMat, first guess at the structure, which DFT may not use (11 atoms): 13 s on 4 vCPUs (AMD EPYC).", "r²SCAN single point, 4 runs (11 atoms): from 26 s (48 k-points, spin-polarised) to 31 s (200 k-points, light settings) on 4 vCPUs (AMD EPYC), summing to 1.9 min.", "r²SCAN single point, 9 runs: from 13 s (11 atoms, 192 k-points, spin-polarised, light settings) to 46 s (22 atoms, 100 k-points, spin-polarised, light settings) on 16 vCPUs (AMD EPYC), summing to 4.0 min.", "r²SCAN relaxation (11 atoms, 216 k-points, 6 steps): 25 s on 16 vCPUs (AMD EPYC).", "r²SCAN single point with band energies, 3 runs (11 atoms, 256 k-points): from 18 s (bands at 35 k-points) to 66 s (bands at 1,199 k-points) on 16 vCPUs (AMD EPYC), summing to 2.0 min.", "r²SCAN single point with density of states (11 atoms, 108 k-points, 864-point k-mesh for the density of states): 28 s on 16 vCPUs (AMD EPYC).", "r²SCAN+SOC single point with density of states (11 atoms, 108 k-points, 864-point k-mesh for the density of states): 79 s on 16 vCPUs (AMD EPYC).", "r²SCAN+SOC single point with band energies (11 atoms, 108 k-points, bands at 17 k-points): 30 s on 16 vCPUs (AMD EPYC).", "Together these used 2.4 vCPU-hours."]}}